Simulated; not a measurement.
{"formula": "K2NbF7", "space_group": "P2_1/c", "property": "effective masses", "method": {"name": "r²SCAN without spin–orbit coupling or phonons, as the bare bands' conductivity masses, averaged over each edge's carriers at 300 K", "program": "The DFT code and BoltzTraP2 26.3.1"}, "notes": ["A carrier's mass is the harmonic mean over directions.", "The distance to the next band is the least at one k-point, among the states within 0.1 eV of the edge.", "A density-of-states mass gives the effective density of states at 300 K, and can lie under the conductivity mass where a band isn't parabolic.", "Values are capped at 50 mₑ. A heavier mass is only rough, and the interpolation's noise can make it far too light.", "Coordinates of k are in the reciprocal axes of the conventional cell.", "The remaining notes are on the crystal's structure and ground state.", "The gap of a halide in r²SCAN is typically 25 to 35% too narrow, by our tests."], "caution": "Some of these results are doubtful; see the notes after them.", "structure": {"cell": {"a": 5.774, "b": 12.659, "c": 8.507, "beta": 90.07}, "sites": [["K", "4e", 0.237, 0.2173, 0.4451], ["K", "4e", 0.2378, 0.5599, 0.3204], ["Nb", "4e", 0.2735, 0.6289, 0.7799], ["F", "4e", 0.0433, 0.6075, 0.6111], ["F", "4e", 0.0439, 0.7442, 0.8018], ["F", "4e", 0.1934, 0.6253, 0.0009], ["F", "4e", 0.2077, 0.0216, 0.2914], ["F", "4e", 0.4348, 0.0767, 0.6303], ["F", "4e", 0.4641, 0.7424, 0.2933], ["F", "4e", 0.4662, 0.6099, 0.5914]], "relaxed_in": "r²SCAN", "starting_structure": "a calculated one from the Materials Project"}, "values": {"electron_mass_mₑ": "over 50", "electron_masses_by_direction_mₑ": {"at 3° from the normal to the bc plane": "over 50", "at 3° from c": "over 50", "along b": "over 50"}, "electron_density_of_states_mass_mₑ": 45, "effective_density_of_conduction_states_at_300_K_per_cm3": 7.5e+21, "conduction_bottom_at": "near k = (0.35, 0, 0.35)", "distance_to_the_next_conduction_band_eV": 0.0, "hole_mass_mₑ": "over 50", "hole_masses_by_direction_mₑ": {"at 16° from [101]": "over 50", "at 6° from [10−1]": "over 50", "along b": "over 50"}, "hole_density_of_states_mass_mₑ": 27, "effective_density_of_valence_states_at_300_K_per_cm3": 3.5e+21, "valence_top_at": "zone-boundary point k = (0.5, 0, 0)", "distance_to_the_next_valence_band_eV": 0.0}, "ground_state": {"method": "r²SCAN", "program": "dft", "energy_above_hull_meV_per_atom": 0, "magnetic_order": "none"}, "notes_on_the_results": {"notes": ["The conduction band comes within 0.02 eV of its bottom at the zone-boundary point k = (0.5, 0, 0) too.", "Electrons, whose edge lies at a point near k = (0.35, 0, 0.35): 220 mₑ at 3° from the normal to the bc plane, 290 at 3° from c and 500 along b, with a harmonic mean of 300. Their band comes within 0.02 eV of that edge at the zone-boundary point k = (0.5, 0, 0), where the gap counts as direct. Their density-of-states mass, with all bands and valleys, is 44.9 mₑ. At the edge's own wavevector, the next band lies 0.01 eV higher. Among the states within 0.1 eV of the edge, that vertical distance falls to zero.", "Holes, whose edge lies at the zone-boundary point k = (0.5, 0, 0): 100 mₑ at 16° from [101], 280 at 6° from [10−1] and 290 along b, with a harmonic mean of 180. Their density-of-states mass, with all bands and valleys, is 27.1 mₑ. At the edge's own wavevector, the next band lies 0.02 eV lower. Among the states within 0.1 eV of the edge, that vertical distance falls to zero.", "A check of the slopes at some points suggests that the interpolation makes the electrons about 12% too heavy.", "A check of the slopes at some points suggests that the interpolation makes the holes about 9% too heavy."], "on_the_method": {"known_error": "We have no test on bands as narrow as its electrons' and holes', whose masses depend strongly on the functional, and whose real carriers often hop as small polarons."}}, "run_times": {"this_property": ["r²SCAN single point with band energies, 4 runs (40 atoms, 16 k-points): from 21 s (bands at 36 k-points) to 3.0 min (bands at 320 k-points) on 16 vCPUs, summing to 5.8 min.", "r²SCAN single point with band energies (40 atoms, 16 k-points, bands at 1 k-point): 20 s on 4 vCPUs (AMD EPYC).", "BoltzTraP2, band interpolation and Boltzmann transport (40 atoms, 24 bands, 36 irreducible k-points): 7 s on 4 vCPUs (AMD EPYC).", "Together these used 95 vCPU-minutes."]}}